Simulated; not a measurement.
{"material": "amorphous SiO₂/largely crystalline HfO₂ with an oxide layer of 50% Nd and 50% Sc", "family": "dipole layers between amorphous silica and largely crystalline hafnia", "design": {"dopant": "Sc", "codopant": "Nd", "share": 50}, "added_cations_1e14_per_cm2": {"Nd": 3.63, "Sc": 3.63}, "method": "Learned potentials made this structure. NEP89 quenched the two films, and PET-MAD relaxed them, and then, with every mass set to 25 u, melted the middle of the stack at 5000 K, held it at 3200 K for 4.5 ps, cooled it to 1400 K in 9 ps and then to 100 K, and relaxed it. r²SCAN in our DFT code at 500 eV (PAW, Γ point, dipole correction) then relaxed it for up to 12 steps, towards 0.12 eV/Å. Atoms tagged 0 stayed where the potentials put them, and those tagged 2 moved as one body. The undoped stacks' and crystalline oxides' values were calculated beforehand in our DFT code, with the same PAW files. A threshold shift is the vacuum step of a blank, which is the same stack with a layer of HfO₂, less this stack's. The learned potential is poor for open 4f shells, so it melted La in place of Nd, and only the DFT relaxation tells the two apart. There Nd is trivalent, with its 4f electrons held in the core, so their levels are left out of the gap.", "check_against_measurements": "This method missed its check: for six elements, differences between mean shifts were 0.32 V off, where 0.25 was allowed and predicting no change gives 0.44. That supports a large change's direction, and not its size. The other quantities are unchecked. No measured shift was compared for Nd. Measured with Sc alone, in other stacks: −0.05 V for a whole film of its oxide, with fixed charge taken out (Adachi et al., ECS Transactions 11(4), 157, 2007).", "limits": "There is no silicon channel, gate metal or fixed charge, and the layer was put at the interface by hand. The potentials have no explicit long-range electrostatics. PET-MAD's energies favour large dipoles more than r²SCAN's do, so it probably exaggerates differences between layers. The slab's free faces can set its gap. The melt's height is fixed by an assumed volume for each oxide, which the added thickness mostly repeats.", "note": "This is one small glass. Its step scatters from glass to glass by 0.6 to 1.2 V, depending on the layer, so only the mean of many is a prediction. A state's shares are as our DFT code divides it among the atoms, and another division would give other shares.", "caution": "Some of these results are doubtful; see the notes after them.", "zero_of_the_shifts": "The blank only adds HfO₂ to HfO₂, which should shift nothing, yet its vacuum step lies 0.26 ± 0.05 V from that of the stack with no layer, for an unknown cause. So the zero of these shifts is unsure by about that much, and those from the blank were mostly more negative than the measured ones.", "threshold_shift_of_all_cells_V": {"mean": -0.433, "standard_error": 0.063, "cells": 128, "mean_from_the_stack_with_no_layer": -0.168}, "r2SCAN": {"vacuum_step_hafnia_less_silica_eV": -0.607, "slab_gap_eV": 4.157, "highest_filled_state_shares": {"O": 0.95, "Si": 0.0, "Hf": 0.05, "Nd": 0.0, "Sc": 0.0}, "lowest_empty_state_shares": {"O": 0.42, "Si": 0.02, "Hf": 0.1, "Nd": 0.13, "Sc": 0.32}, "threshold_shift_V": -0.392, "largest_force_left_eV_per_angstrom": 0.109, "dopants": {"Nd": {"effective_coordination_number": 5.25, "oxygen_bond_angstrom": 2.374, "share_of_its_oxygens_on_Si": 0.48, "share_of_its_oxygens_on_Hf": 0.62}, "Sc": {"effective_coordination_number": 5.1, "oxygen_bond_angstrom": 2.1, "share_of_its_oxygens_on_Si": 0.21, "share_of_its_oxygens_on_Hf": 0.74}}, "Si_O_Si_bridges": 43, "oxygens_on_one_Si": 10, "O_O_bonds": 0}, "structure_from_the_learned_potentials": {"cell_angstrom": [10.5, 10.5, 29.0], "elements": "O O Si Si Si Si O Si O O O Si O O O O O O O O Si Si Si Si O O O O O O O Si O O O O O O Si O Si O O O Si Si Si Si O O Si Si Si O O O Si O O O O O O Si Si Si O O O O O O Hf O O O Hf O Hf O O Hf Hf O Hf O O O O Hf O Hf Hf O O O O O O O O O O O O O O O O Hf O O Hf Hf O Hf O O O O Hf Hf Hf O Hf Hf Hf Hf O O O O O O Hf O O O O Hf Hf O O Hf Nd O Sc Sc Sc Nd O O O Nd O O O O O O O Nd O Sc", "tags": "01000011111001110101001001000010001001101101101111101111101100010011000011211122222122212221112211222121211111121222211212121221121122211211212111111111111111111111", "positions_angstrom": [[1.488, 1.186, 6.899], [3.724, 1.43, 9.953], [5.208, 3.607, 6.243], [2.001, 6.512, 8.464], [0.108, 1.765, 7.593], [2.524, 10.424, 6.673], [9.984, 4.594, 13.519], [10.456, 9.167, 15.978], [2.424, 2.864, 11.867], [6.715, 8.0, 18.162], [8.257, 3.075, 11.564], [10.142, 4.735, 7.893], [2.964, 9.984, 8.192], [9.866, 9.728, 10.132], [4.807, 9.592, 10.168], [9.601, 10.476, 16.233], [0.076, 7.246, 5.099], [9.648, 7.737, 16.122], [6.92, 10.474, 6.111], [5.477, 9.115, 12.833], [5.449, 0.636, 6.445], [6.545, 5.991, 6.384], [4.716, 5.822, 11.428], [3.738, 6.014, 6.108], [5.057, 3.62, 7.859], [6.746, 4.037, 9.895], [7.717, 6.801, 5.628], [5.443, 2.107, 5.766], [2.614, 6.814, 5.275], [1.752, 9.341, 5.741], [2.23, 7.177, 9.898], [5.653, 4.68, 8.922], [9.348, 0.839, 7.084], [1.266, 7.563, 7.467], [7.322, 8.886, 10.831], [9.539, 5.99, 7.072], [3.376, 6.123, 7.693], [5.394, 7.229, 11.091], [9.764, 5.702, 12.408], [9.103, 8.836, 6.214], [5.74, 8.787, 11.244], [0.232, 1.564, 9.223], [10.342, 3.314, 7.113], [9.903, 1.165, 11.841], [8.231, 4.253, 10.445], [9.23, 7.217, 6.028], [2.978, 1.416, 11.432], [8.299, 1.469, 11.741], [4.492, 5.129, 9.968], [9.204, 4.312, 9.163], [0.232, 0.575, 10.546], [4.172, 0.146, 9.07], [1.902, 6.782, 11.411], [8.544, 5.559, 11.354], [0.679, 5.749, 11.54], [1.543, 8.118, 12.293], [0.506, 7.888, 13.557], [7.96, 9.428, 8.308], [4.027, 1.021, 12.614], [7.82, 0.824, 10.308], [6.523, 4.466, 5.817], [3.907, 4.44, 5.68], [3.986, 0.092, 5.925], [8.236, 9.802, 9.862], [1.427, 7.761, 5.851], [8.323, 10.082, 6.882], [5.494, 4.955, 12.492], [3.239, 6.175, 12.111], [5.176, 6.732, 5.917], [1.083, 5.178, 8.504], [6.45, 5.825, 8.035], [5.37, 0.556, 8.065], [7.584, 1.34, 19.741], [1.358, 6.848, 14.489], [7.506, 4.251, 22.079], [0.809, 0.612, 18.204], [6.366, 2.642, 17.118], [9.262, 5.53, 20.235], [7.507, 8.032, 23.458], [0.512, 6.785, 21.876], [4.007, 4.257, 22.088], [5.757, 5.368, 22.362], [4.005, 8.035, 23.463], [9.11, 2.83, 19.862], [5.757, 0.123, 22.37], [0.507, 4.256, 22.088], [9.256, 1.486, 23.85], [0.49, 3.165, 18.163], [2.256, 1.491, 23.858], [4.006, 2.787, 23.482], [5.757, 1.488, 23.848], [0.306, 7.027, 19.875], [7.542, 6.896, 19.68], [3.777, 5.611, 18.068], [2.257, 9.183, 23.894], [2.257, 3.935, 23.901], [4.098, 3.005, 17.327], [1.363, 8.882, 16.803], [9.253, 3.931, 23.9], [0.509, 9.51, 22.078], [3.999, 1.538, 21.895], [4.298, 10.008, 15.56], [2.255, 6.741, 23.841], [3.887, 0.527, 17.99], [7.505, 1.533, 21.893], [8.359, 2.686, 17.379], [6.151, 4.408, 16.14], [2.465, 2.807, 19.78], [3.765, 3.389, 14.682], [4.129, 4.835, 16.154], [9.214, 8.062, 19.599], [3.995, 6.786, 21.877], [0.432, 6.078, 16.234], [0.509, 8.033, 23.462], [5.759, 9.179, 23.889], [2.257, 0.129, 22.375], [7.507, 9.506, 22.071], [2.012, 4.809, 16.211], [6.807, 0.574, 17.905], [4.005, 9.51, 22.078], [2.331, 9.686, 18.491], [0.506, 2.786, 23.482], [4.189, 1.706, 19.682], [9.258, 6.736, 23.83], [0.503, 1.76, 19.815], [9.257, 5.367, 22.362], [2.256, 5.373, 22.366], [3.865, 6.84, 19.646], [5.744, 0.392, 20.309], [5.76, 3.933, 23.9], [1.981, 8.106, 19.669], [2.328, 0.306, 20.236], [5.755, 6.739, 23.828], [0.508, 1.538, 21.895], [7.507, 2.784, 23.478], [5.677, 6.125, 20.214], [9.31, 0.385, 20.247], [9.255, 9.176, 23.888], [9.408, 4.949, 16.305], [9.244, 4.293, 18.425], [9.258, 0.123, 22.371], [5.774, 1.635, 15.408], [7.505, 6.78, 21.874], [5.643, 9.539, 17.395], [7.317, 6.636, 16.175], [0.476, 5.816, 18.249], [10.439, 1.664, 16.731], [3.573, 1.567, 15.962], [6.186, 10.347, 14.346], [3.621, 8.207, 14.308], [7.667, 5.555, 18.212], [9.619, 7.21, 13.069], [0.397, 9.265, 14.358], [5.458, 2.845, 13.164], [1.721, 0.363, 11.128], [4.111, 8.501, 18.404], [7.342, 1.056, 12.976], [4.674, 6.625, 15.391], [6.658, 8.993, 15.672], [5.973, 2.718, 19.188], [2.261, 5.583, 20.218], [1.51, 3.49, 13.826], [1.561, 1.813, 15.536], [2.192, 4.346, 18.522]]}, "structure_after_r2SCAN": {"cell_angstrom": [10.5, 10.5, 29.0], "elements": "O O Si Si Si Si O Si O O O Si O O O O O O O O Si Si Si Si O O O O O O O Si O O O O O O Si O Si O O O Si Si Si Si O O Si Si Si O O O Si O O O O O O Si Si Si O O O O O O Hf O O O Hf O Hf O O Hf Hf O Hf O O O O Hf O Hf Hf O O O O O O O O O O O O O O O O Hf O O Hf Hf O Hf O O O O Hf Hf Hf O Hf Hf Hf Hf O O O O O O Hf O O O O Hf Hf O O Hf Nd O Sc Sc Sc Nd O O O Nd O O O O O O O Nd O Sc", "tags": "01000011111001110101001001000010001001101101101111101111101100010011000011211122222122212221112211222121211111121222211212121221121122211211212111111111111111111111", "positions_angstrom": [[1.488, 1.186, 6.899], [3.744, 1.437, 9.928], [5.208, 3.607, 6.243], [2.001, 6.512, 8.464], [0.108, 1.765, 7.593], [2.524, 10.424, 6.673], [10.014, 5.154, 13.589], [10.019, 9.298, 15.609], [2.341, 2.937, 11.675], [6.295, 8.105, 17.754], [8.366, 3.198, 11.572], [10.142, 4.735, 7.893], [2.964, 9.984, 8.192], [9.868, 9.793, 10.14], [4.779, 9.535, 10.069], [9.106, 10.572, 15.862], [0.076, 7.246, 5.099], [9.244, 7.836, 15.539], [6.92, 10.474, 6.111], [5.246, 9.001, 12.617], [5.449, 0.636, 6.445], [6.545, 5.991, 6.384], [4.782, 5.907, 11.348], [3.738, 6.014, 6.108], [5.057, 3.62, 7.859], [6.755, 4.067, 9.913], [7.717, 6.801, 5.628], [5.443, 2.107, 5.766], [2.614, 6.814, 5.275], [1.752, 9.341, 5.741], [2.297, 7.261, 9.827], [5.653, 4.68, 8.922], [9.348, 0.839, 7.084], [1.266, 7.563, 7.467], [7.322, 9.029, 10.848], [9.539, 5.99, 7.072], [3.376, 6.123, 7.693], [5.575, 7.178, 10.78], [9.801, 6.026, 12.256], [9.103, 8.836, 6.214], [5.735, 8.741, 11.092], [0.237, 1.607, 9.221], [10.342, 3.314, 7.113], [9.861, 1.233, 11.837], [8.244, 4.334, 10.43], [9.23, 7.217, 6.028], [2.991, 1.503, 11.39], [8.255, 1.579, 11.678], [4.471, 5.079, 9.975], [9.201, 4.331, 9.147], [0.234, 0.642, 10.558], [4.172, 0.146, 9.07], [1.974, 6.954, 11.349], [8.584, 5.677, 11.269], [0.762, 5.894, 11.479], [1.624, 8.363, 12.106], [0.449, 8.269, 13.27], [7.96, 9.428, 8.308], [4.071, 1.172, 12.575], [7.857, 0.943, 10.214], [6.523, 4.466, 5.817], [3.907, 4.44, 5.68], [3.986, 0.092, 5.925], [8.247, 9.889, 9.842], [1.427, 7.761, 5.851], [8.323, 10.082, 6.882], [5.565, 5.16, 12.49], [3.343, 6.419, 12.046], [5.176, 6.732, 5.917], [1.083, 5.178, 8.504], [6.45, 5.825, 8.035], [5.37, 0.556, 8.065], [7.157, 1.436, 19.357], [1.221, 7.246, 14.276], [7.047, 4.411, 21.635], [0.364, 0.764, 17.805], [6.012, 2.721, 16.774], [8.835, 5.649, 19.767], [7.048, 8.192, 23.014], [0.052, 6.945, 21.433], [3.547, 4.416, 21.645], [5.298, 5.527, 21.919], [3.545, 8.194, 23.02], [8.655, 2.945, 19.374], [5.298, 0.283, 21.927], [0.047, 4.416, 21.645], [8.797, 1.646, 23.407], [0.035, 3.315, 17.7], [1.796, 1.65, 23.414], [3.547, 2.946, 23.038], [5.297, 1.648, 23.405], [-0.125, 7.136, 19.382], [7.093, 6.983, 19.256], [3.318, 5.707, 17.672], [1.797, 9.343, 23.451], [1.797, 4.095, 23.458], [3.744, 3.102, 16.982], [0.829, 9.017, 16.551], [8.794, 4.091, 23.456], [0.05, 9.67, 21.635], [3.54, 1.697, 21.452], [3.84, 10.118, 15.216], [1.796, 6.9, 23.398], [3.454, 0.648, 17.583], [7.046, 1.693, 21.449], [7.996, 2.789, 16.867], [5.762, 4.335, 15.524], [2.004, 2.965, 19.329], [3.417, 3.448, 14.339], [3.74, 4.874, 15.828], [8.772, 8.146, 19.11], [3.535, 6.946, 21.434], [-0.061, 6.105, 15.607], [0.049, 8.193, 23.019], [5.299, 9.339, 23.446], [1.797, 0.289, 21.932], [7.047, 9.666, 21.628], [1.618, 4.904, 15.692], [6.413, 0.683, 17.525], [3.546, 9.67, 21.635], [1.884, 9.816, 18.113], [0.047, 2.946, 23.039], [3.747, 1.87, 19.244], [8.798, 6.896, 23.386], [0.06, 1.929, 19.378], [8.797, 5.526, 21.918], [1.797, 5.533, 21.923], [3.4, 6.974, 19.222], [5.262, 0.518, 19.867], [5.3, 4.093, 23.457], [1.549, 8.248, 19.298], [1.892, 0.476, 19.81], [5.295, 6.899, 23.385], [0.049, 1.698, 21.452], [7.047, 2.944, 23.035], [5.212, 6.269, 19.792], [8.878, 0.507, 19.823], [8.796, 9.336, 23.444], [8.781, 5.15, 15.918], [8.79, 4.451, 17.949], [8.799, 0.283, 21.928], [5.403, 1.646, 15.152], [7.046, 6.939, 21.431], [5.224, 9.656, 17.022], [6.864, 6.73, 15.828], [0.027, 5.955, 17.69], [9.972, 1.762, 16.329], [3.186, 1.599, 15.609], [5.768, 10.485, 13.968], [3.482, 8.206, 14.092], [7.085, 5.576, 17.834], [9.633, 7.602, 12.606], [0.139, 9.605, 14.057], [5.429, 3.084, 13.258], [1.722, 0.429, 11.144], [3.672, 8.616, 17.994], [7.177, 1.23, 12.829], [4.482, 6.646, 15.218], [6.152, 9.071, 15.28], [5.597, 2.847, 18.806], [1.762, 5.73, 19.769], [1.269, 3.495, 13.552], [1.172, 1.898, 15.168], [1.69, 4.508, 18.091]]}, "notes_on_the_results": {"known_limit": "Where our DFT code holds a lanthanide's 4f shell in the core, it uses pslibrary's PAW files with an added f projector. That projector was set by agreement with VASP, so a repeat in VASP isn't wholly independent. "}, "run_times": ["melt and quench of 2 cells with the learned potential PET-MAD, 64 runs (164 atoms): 2,202 to 6,378 s each on 4 vCPUs (AMD EPYC, Intel Xeon).", "r²SCAN relaxation in our DFT code, 128 runs (164 atoms): 132 to 704 s each on 16 vCPUs (AMD EPYC, Intel Xeon).", "HSE06 single point in our DFT code, 4 runs (164 atoms): 435 to 778 s each on 16 vCPUs (AMD EPYC)."]}